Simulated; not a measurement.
{"title": "Co-reactant's ligand exchange, on α-cristobalite SiO₂(101) with 4.9 single silanols per nm²: first Hf(NEtMe)₄ binds at O–H and loses NEtMe as HNEtMe; and in this step NH₃ replaces the grafted group's NEtMe with NH₂, releasing HNEtMe", "sort": "co-reactant's ligand exchange", "process": "Steps of this sort occur in a co-reactant's half-cycle of atomic layer deposition. These molecules and this surface are one of many combinations that were calculated for comparison, and need not be a working process.", "equation": "O–Hf(NEtMe)₃* + NH₃ → O–Hf(NH₂)(NEtMe)₂* + HNEtMe", "notation": "A star marks what is bound to the surface. The atoms before a grafted atom count the surface's hydrogens that its ligands have taken, and it may be bonded to more. NEtMe is ethylmethylamido.", "surface": "α-cristobalite SiO₂(101) with 4.9 single silanols per nm², carrying the product of O–H* + Hf(NEtMe)₄ → O–Hf(NEtMe)₃* + HNEtMe. Its Hf atom is bonded to one O and one OH of the face's own", "molecules": ["Hf(NEtMe)₄, tetrakis(ethylmethylamido)hafnium (TEMAH)", "NH₃, ammonia", "HNEtMe, ethylmethylamine"], "series": [{"series": "on several surfaces: first Hf(NEtMe)₄ binds at X–H and loses NEtMe as HNEtMe; and in this step NH₃ replaces the grafted group's NEtMe with NH₂, releasing HNEtMe", "what_changes": "the surface", "here": "α-cristobalite SiO₂(101) with 4.9 single silanols per nm²"}, {"series": "on α-cristobalite SiO₂(101) with 4.9 single silanols per nm²: first M(NEtMe)₄ binds at O–H and loses NEtMe as HNEtMe; and in this step NH₃ replaces the grafted group's NEtMe with NH₂, releasing HNEtMe", "what_changes": "the central atom M", "here": "Hf"}, {"series": "on α-cristobalite SiO₂(101) with 4.9 single silanols per nm²: first HfL₄ binds at O–H and loses L as HL; and in this step NH₃ replaces the grafted group's L with NH₂, releasing HL", "what_changes": "the ligand L", "here": "NEtMe"}, {"series": "on α-cristobalite SiO₂(101) with 4.9 single silanols per nm²: first Hf(NEtMe)₄ binds at O–H and loses NEtMe as HNEtMe; and in this step HY replaces the grafted group's NEtMe with Y, releasing HNEtMe", "what_changes": "the molecule HY", "here": "NH₃"}], "method": {"slab": "The slab was cut from the bulk crystal, with two sheets of tetrahedra. Its lowest layers are held at the bulk's places, and their cut bonds are capped with H. Its top was annealed with the learned potential PET-MAD-S 1.6, and r²SCAN+rVV10 then chose among several forms. The cell has r²SCAN+rVV10's own lattice constants. For this record DFT relaxed all but the 40 held atoms of the slab's 148 (HfSi₃₂C₉H₃₉N₃O₆₄), in a periodic cell of 12.86 by 12.86 Å at 99° (1.63 nm²) that is 27.5 Å high.", "dft": "Plane-wave PAW DFT in our DFT code, with a cutoff of 540 eV (around which the plane waves fade out), the Γ point alone, Gaussian smearing of 0.01 eV and a dipole correction. Each gas is one molecule in a box, at the same cutoff. Structures were converged on r²SCAN+rVV10's own forces, to 0.03 eV/Å unless a doubt says otherwise, by our optimiser, in which a learned potential only chooses the next point. Each energy is then a single point with a search for lower electronic states, magnetic ones included. The values in HSE06-D3(BJ), rev-vdW-DF2, RPBE and ωB97M-V are such single points on r²SCAN+rVV10's structures, and not those methods' own minima or saddles. RPBE has no dispersion term, so can put a state that dispersion binds, as it does a large adsorbed molecule, far too high.", "search": "Paths were searched with the potential PET-MAD (PET-MAD-S 1.6, learned from r²SCAN without spin), with D3(BJ) added. From 9 choices of reacting atoms it relaxed 238 poses with the bonds half made, tried to climb from 35 of them to saddles, and drove the bonds from 20 other starts, and found 19 paths, repeats included. The choices were of these sorts: at the grafted Hf, with the molecule's hydrogen going straight to the NEtMe; at the grafted Hf, with the molecule's proton passed on by an OH bonded to one Si; at the grafted Hf, with the molecule's proton passed on by an OH bonded to one Hf and one Si. A second learned potential made 172 further searches for saddles and relaxed 200 poses of the adsorbed gas. The path that is given began as the second potential's proposal. 5 of the lowest paths were then tried in DFT. The record gives one that runs downhill from the gas if there is one, and otherwise the lowest, preferring those without side reactions. Each saddle has a negative curvature in DFT, and was followed down on both sides. A lower path, or another reaction altogether, may exist. Any barrier between the gas and the path's start wasn't searched for in DFT.", "zero_point_terms": "They are harmonic, from the vibrations of 20 atoms at and around the reacting bonds, with all the others held. Each is for r²SCAN+rVV10's own states, and needn't suit a method whose value is between others. None is given for a value whose free molecule isn't wholly among those atoms.", "warnings": "The optimiser's points go through the program's interface for dynamics, which can warn of a trajectory's energy whenever the search jumps to an unrelated structure. A real change of electronic state at a given structure shows against its single point, and is then listed as a doubt."}, "known_errors": ["This sort of step missed our check against measurements. Against 4 measured apparent activation energies, of silanes with silica's OH and of water with Al–CH₃, with zero-point terms added, r²SCAN+rVV10 was off by 0.27 eV on average (31% of their mean size), and too low in 2. On the same structures the error was 0.26 eV (30%) in HSE06-D3(BJ), 0.28 eV (33%) in rev-vdW-DF2, 0.48 eV (56%) in RPBE. Of 5 differences over 0.3 eV between those cases, r²SCAN+rVV10 had the right sign in 3, and was off by 0.45 eV (55%) on average. One reference was measured in supercritical CO₂, and one is our slope through two measured rates. No barrier of a metal precursor, or on a nitride, was checked. As a rough test of energies, one molecule's ligand exchanges in r²SCAN+rVV10 released this share of a whole cycle's measured heat, which includes the film's condensation: 72% for Al₂O₃.", "In 97 random steps of this kind, searched with one potential, a second search with twice the tries found a path more than 0.1 eV lower, or one with no barrier, in 16, where barriers averaged 0.9 eV. Three slower ones hadn't ended, and neither search can find a mechanism that wasn't among its routes.", "On our structures, mostly of non-metals, VASP's single points repeated 133 of r²SCAN+rVV10's barriers to 0.008 eV on average (1% of their mean size), and 159 reaction energies to 0.012 eV (1%). A finer k-mesh moved such values by under 0.01 eV on average (under 1%), and by 0.17 eV at most.", "Energies are electronic ones, extrapolated to no smearing, with no zero-point, thermal or entropy terms and no spin–orbit coupling. They hold for this slab and coverage, and the slab's size wasn't varied for this case."], "doubts": ["Some of these results are doubtful; see the notes after them."], "reacting_bonds": {"site_and_mechanism": "at the grafted Hf, with the molecule's hydrogen going straight to the NEtMe", "bonds_to_form": ["H150–N139", "Hf112–N149"], "bonds_to_break": ["N149–H150"], "bonds_free_to_break_or_stay": ["Hf112–N139"]}, "outcome": "One saddle was found on the path.", "values": [{"quantity": "barrier, with further reactions", "definition": "The energy of the saddle less that of the adsorbed complex. The path itself starts 0.22 eV above the latter, and no barrier between those two was calculated. It isn't that of the equation as written, since other bonds have changed too (in the saddle, H109–N115 formed).", "eV": {"r²SCAN+rVV10": 1.15, "HSE06-D3(BJ)": 1.21, "rev-vdW-DF2": 1.15, "RPBE": 1.41, "ωB97M-V": 1.13}, "agreement": "The slab's 4 methods with dispersion span 0.08 eV, or 7% of r²SCAN+rVV10's value.", "zero_point_term_to_add_eV": {"r²SCAN+rVV10": -0.04}}, {"quantity": "saddle's energy from the gas, with further reactions", "definition": "The energy of the saddle less that of the reactants apart. It's negative where the saddle lies below the gas's level. It isn't that of the equation as written, since other bonds have changed too (in the saddle, H109–N115 formed).", "eV": {"r²SCAN+rVV10": 0.36, "HSE06-D3(BJ)": 0.45, "rev-vdW-DF2": 0.39, "RPBE": 1.12, "ωB97M-V": 0.41}, "agreement": "The slab's 4 methods with dispersion agree on the sign, and span 0.09 eV, or 25% of r²SCAN+rVV10's value. RPBE, without dispersion, has the same sign as r²SCAN+rVV10.", "zero_point_term_to_add_eV": {"r²SCAN+rVV10": 0.05}}, {"quantity": "reverse barrier, with further reactions", "definition": "The energy of the saddle less that of the path's end. It isn't that of the equation as written, since other bonds have changed too (in the saddle, H109–N115 formed; in the path's end, H109–N115 formed).", "eV": {"r²SCAN+rVV10": 0.99, "HSE06-D3(BJ)": 1.0, "rev-vdW-DF2": 0.95, "RPBE": 0.99, "ωB97M-V": 1.15}, "agreement": "The slab's 4 methods with dispersion span 0.20 eV, or 20% of r²SCAN+rVV10's value.", "zero_point_term_to_add_eV": {"r²SCAN+rVV10": -0.13}}, {"quantity": "adsorption energy", "definition": "The energy of the adsorbed complex less that of the reactants apart. It's negative where the gas binds, before it reacts. Only places near the reacting sites were searched.", "eV": {"r²SCAN+rVV10": -0.79, "HSE06-D3(BJ)": -0.76, "rev-vdW-DF2": -0.75, "RPBE": -0.28, "ωB97M-V": -0.72}, "agreement": "The slab's 4 methods with dispersion agree on the sign, and span 0.07 eV, or 9% of r²SCAN+rVV10's value. RPBE, without dispersion, has the same sign as r²SCAN+rVV10.", "zero_point_term_to_add_eV": {"r²SCAN+rVV10": 0.09}}, {"quantity": "reaction energy, with further reactions", "definition": "The energy of the products apart less that of the reactants apart. It's negative where the step releases energy. The surface after was relaxed from this path's end, and may not be in its lowest form. It isn't that of the equation as written, since other bonds have changed too (in the surface after the step, H108–N149 and H109–N115 formed).", "eV": {"r²SCAN+rVV10": -1.73, "HSE06-D3(BJ)": -1.67, "rev-vdW-DF2": -1.6, "RPBE": -1.96, "ωB97M-V": -1.85}, "agreement": "The slab's 4 methods with dispersion agree on the sign, and span 0.25 eV, or 14% of r²SCAN+rVV10's value. RPBE, without dispersion, has the same sign as r²SCAN+rVV10."}, {"quantity": "reaction energy to the lowest product found", "definition": "The same equation's energy, to the lowest product of a separate search over sites and conformers, which a learned potential proposed and DFT relaxed. No path to that product was calculated. This case's series take this value. Its route or site, before it relaxed: at the grafted Hf, with the molecule's hydrogen going straight to the NEtMe. In it Hf112 is bonded to O98, N127, N139, N149 and O104; N149 is bonded to H152, H151 and Hf112.", "eV": {"r²SCAN+rVV10": -0.06, "HSE06-D3(BJ)": -0.09, "rev-vdW-DF2": -0.08, "RPBE": -0.64, "ωB97M-V": -0.03}, "agreement": "The slab's 4 methods with dispersion agree on the sign, and span 0.06 eV. RPBE, without dispersion, has the same sign as r²SCAN+rVV10."}, {"quantity": "reaction energy before anything leaves, with further reactions", "definition": "The energy of the path's end less that of the reactants apart. It isn't that of the equation as written, since other bonds have changed too (in the path's end, H109–N115 formed).", "eV": {"r²SCAN+rVV10": -0.63, "HSE06-D3(BJ)": -0.55, "rev-vdW-DF2": -0.56, "RPBE": 0.13, "ωB97M-V": -0.73}, "agreement": "The slab's 4 methods with dispersion agree on the sign, and span 0.18 eV, or 29% of r²SCAN+rVV10's value. RPBE, without dispersion, has the opposite sign to r²SCAN+rVV10.", "zero_point_term_to_add_eV": {"r²SCAN+rVV10": 0.18}}, {"quantity": "desorption energy of what leaves, with further reactions", "definition": "The energy of the products apart less that of the path's end. It includes the surface's relaxation afterwards, and no barrier to it was searched for. It isn't that of the equation as written, since other bonds have changed too (in the surface after the step, H108–N149 and H109–N115 formed; in the path's end, H109–N115 formed).", "eV": {"r²SCAN+rVV10": -1.1, "HSE06-D3(BJ)": -1.13, "rev-vdW-DF2": -1.04, "RPBE": -2.09, "ωB97M-V": -1.12}, "agreement": "The slab's 4 methods with dispersion agree on the sign, and span 0.09 eV, or 8% of r²SCAN+rVV10's value. RPBE, without dispersion, has the same sign as r²SCAN+rVV10."}], "notes": ["No rate is given, since the barrier or the vibrations that were calculated don't support one."], "states": {"about": "All of these are r²SCAN+rVV10's, unless a key names another method. An atom's number is its place in the cell, and a bonded neighbour is any atom within about 1.3 times the sum of the covalent radii, which at a saddle can be a mere contact. Energies count from the surface before the step, with any arriving gas far away. An imaginary wavenumber is from DFT's curvature along a direction that the optimiser's model gave, so its size is a lower limit. Stiff vibrations are the harmonic ones above 1300 cm⁻¹, of the atoms around the reacting bonds alone. A slab's gap and edges are those of the whole thin slab at its k-points, surface states and underside included, so they aren't the material's own. Where a molecule has no bound empty level, its LUMO is a state of its box. The dipole is the whole cell's, and is positive where its positive end is on top.", "in_order": [{"state": "the surface before the step", "is": "a minimum", "lengths_Å": {"Hf112–N139": 2.04}, "bonded_neighbours_Å": {"Hf112": "O98 1.99, O104 2.53, N127 2.03, N139 2.04, N115 2.11", "N139": "C140 1.45, C138 1.45, Hf112 2.04"}, "bader_charges_e": {"Hf112": 2.52, "N139": -1.27}, "gap_eV": {"r²SCAN+rVV10": 3.57, "HSE06-D3(BJ)": 4.36}, "band_edges_from_the_vacuum_eV": {"r²SCAN+rVV10": {"highest_filled": -4.76, "lowest_empty": -1.2}, "HSE06-D3(BJ)": {"highest_filled": -5.38, "lowest_empty": -1.02}}, "dipole_e_Å": 0.29}, {"state": "the arriving gas", "is": "a molecule of NH₃", "lengths_Å": {"N149–H150": 1.01}, "stiff_vibrations_per_cm": [1670, 1671, 3475, 3592, 3594], "bonded_neighbours_Å": {"N149": "H152 1.01, H150 1.01, H151 1.01", "H150": "N149 1.01"}, "bader_charges_e": {"N149": -1.05, "H150": 0.35}, "homo_lumo_gap_eV": {"r²SCAN+rVV10": 6.23, "HSE06-D3(BJ)": 6.76}}, {"state": "the adsorbed complex", "is": "a minimum off the path, the lowest that was found with the gas whole, which may lie at another site", "energy_eV": -0.79, "lengths_Å": {"N149–H150": 1.01, "N149–H108": 1.6, "N149–O104": 2.62}, "bonded_neighbours_Å": {"O104": "H108 1.04, Si81 1.63, Hf112 2.41", "H108": "O104 1.04", "N149": "H150 1.01, H151 1.02, H152 1.02", "H150": "N149 1.01"}, "bader_charges_e": {"O104": -1.52, "H108": 0.64, "N149": -1.09, "H150": 0.38, "sum over the atoms from the gas": 0.09}, "gap_eV": {"r²SCAN+rVV10": 3.39, "HSE06-D3(BJ)": 4.11}, "dipole_e_Å": 0.4}, {"state": "the path's start", "is": "a minimum", "energy_eV": -0.56, "lengths_Å": {"H150–N139": 2.67, "Hf112–N149": 2.42, "N149–H150": 1.01, "Hf112–N139": 2.07}, "other_bonds_since_the_reactants": "H109–N115 formed, and O105–H109 parted"}, {"state": "the saddle", "is": "a saddle", "energy_eV": 0.36, "lengths_Å": {"H150–N139": 1.28, "Hf112–N149": 2.3, "N149–H150": 1.34, "Hf112–N139": 2.24}, "angles_deg": {"N149–H150–N139": 139, "Hf112–N139–H150": 74, "H150–N149–Hf112": 71, "N139–Hf112–N149": 65}, "imaginary_wavenumber_per_cm": 1312, "bonded_neighbours_Å": {"Hf112": "O98 1.98, O104 2.53, N127 2.00, N139 2.24, N115 2.29, N149 2.30, H150 2.26", "N139": "H150 1.28, C140 1.47, C138 1.48, Hf112 2.24", "N149": "H152 1.01, H151 1.01, H150 1.34, Hf112 2.30", "H150": "N139 1.28, N149 1.34, Hf112 2.26"}, "bader_charges_e": {"Hf112": 2.59, "N139": -1.22, "N149": -1.29, "H150": 0.47}, "gap_eV": {"r²SCAN+rVV10": 3.9, "HSE06-D3(BJ)": 4.95}, "dipole_e_Å": 0.82, "other_bonds_since_the_reactants": "H109–N115 formed, and O105–H109 parted"}, {"state": "the path's end", "is": "a minimum", "energy_eV": -0.63, "lengths_Å": {"H150–N139": 1.02, "Hf112–N149": 2.1, "N149–H150": 3.06, "Hf112–N139": 2.42}, "bonded_neighbours_Å": {"Hf112": "O98 2.00, O104 2.52, N127 2.02, N149 2.10, N115 2.31, N139 2.42", "N139": "H150 1.02, C140 1.48, C138 1.49, Hf112 2.42", "N149": "H151 1.01, H152 1.01, Hf112 2.10", "H150": "N139 1.02"}, "bader_charges_e": {"Hf112": 2.59, "N139": -1.09, "N149": -1.33, "H150": 0.36}, "gap_eV": {"r²SCAN+rVV10": 4.27, "HSE06-D3(BJ)": 4.89}, "dipole_e_Å": 0.95, "other_bonds_since_the_reactants": "H109–N115 formed, and O105–H109 parted"}, {"state": "the surface after the step", "is": "a minimum", "lengths_Å": {"Hf112–N149": 2.44}, "stiff_vibrations_per_cm": [1378, 1641, 1657, 3447, 3458, 3547, 3580], "bonded_neighbours_Å": {"Hf112": "O98 2.01, O105 2.06, O104 2.11, N127 2.07, N115 2.40, N149 2.44", "N149": "H151 1.01, H152 1.01, H108 1.02, Hf112 2.44"}, "bader_charges_e": {"Hf112": 2.67, "N149": -1.1}, "gap_eV": {"r²SCAN+rVV10": 3.98, "HSE06-D3(BJ)": 4.58}, "band_edges_from_the_vacuum_eV": {"r²SCAN+rVV10": {"highest_filled": -4.63, "lowest_empty": -0.65}, "HSE06-D3(BJ)": {"highest_filled": -5.26, "lowest_empty": -0.68}}, "dipole_e_Å": 0.93, "other_bonds_since_the_reactants": "O105–Hf112, H108–N149 and H109–N115 formed, and O104–H108 and O105–H109 parted"}, {"state": "the leaving gas", "is": "a molecule of C₃H₉N", "lengths_Å": {"H150–N139": 1.01}, "bonded_neighbours_Å": {"N139": "H150 1.01, C140 1.45, C138 1.45", "H150": "N139 1.01"}, "bader_charges_e": {"N139": -1.03, "H150": 0.33}, "homo_lumo_gap_eV": {"r²SCAN+rVV10": 5.15, "HSE06-D3(BJ)": 5.6}}]}, "structures": {"about": "Positions in Å of the reacting groups and the atoms that hold them, with the vacuum along +z. The slab is periodic in its plane, so two bonded atoms may be printed a cell apart. The minima and saddles are r²SCAN+rVV10's.", "the path's start": "O98 1.56 11.32 13.87; O104 4.63 11.61 14.19; Hf112 2.53 11.56 15.57; N115 2.77 13.93 15.69; N127 0.94 11.66 16.80; C137 0.97 8.53 15.68; C138 2.47 8.41 15.91; N139 3.23 9.67 16.04; C140 4.53 9.33 16.58; H141 0.56 7.53 15.57; H142 0.74 9.08 14.77; H143 0.48 9.03 16.51; H144 2.92 7.81 15.10; H145 2.62 7.83 16.83; H146 4.92 8.41 16.12; H147 4.50 9.14 17.67; H148 5.28 10.11 16.39; N149 4.01 12.06 17.42; H150 4.29 11.23 17.93; H151 4.86 12.57 17.19; H152 3.49 12.65 18.06", "the saddle": "O98 1.65 11.32 13.89; O104 4.60 11.85 14.25; Hf112 2.48 11.82 15.63; N115 2.69 14.10 15.71; N127 0.77 11.78 16.67; C137 1.32 8.55 16.09; C138 2.83 8.58 16.10; N139 3.43 9.91 16.32; C140 4.89 9.77 16.34; H141 0.98 7.52 15.91; H142 0.90 9.17 15.30; H143 0.90 8.88 17.04; H144 3.21 8.19 15.14; H145 3.21 7.90 16.87; H146 5.27 9.43 15.38; H147 5.20 9.02 17.08; H148 5.37 10.71 16.62; N149 3.51 11.96 17.68; H150 3.34 10.66 17.36; H151 4.47 12.20 17.88; H152 2.94 12.38 18.41", "the path's end": "O98 1.70 11.28 13.87; O104 4.57 11.81 14.22; Hf112 2.48 11.83 15.63; N115 2.74 14.12 15.72; N127 0.76 11.99 16.67; C137 0.27 8.85 15.50; C138 1.76 8.57 15.49; N139 2.53 9.51 16.34; C140 3.84 8.91 16.67; H141 -0.25 8.06 14.97; H142 0.03 9.80 15.03; H143 -0.11 8.87 16.53; H144 2.17 8.62 14.49; H145 1.94 7.55 15.86; H146 4.52 9.01 15.83; H147 3.73 7.84 16.89; H148 4.26 9.39 17.55; N149 4.04 11.89 17.03; H150 2.01 9.60 17.21; H151 4.64 11.21 17.47; H152 4.33 12.80 17.38"}, "notes_on_the_results": {"doubts": ["What leaves is still bonded at the path's end (Hf112–N139), yet its leaving costs little or nothing. The surface's rearrangement afterwards probably hides that cost, so the desorption energy and the largest rise may be far too low.", "By the path's start, H109–N115 formed, and O105–H109 parted too. The equation doesn't show that, and the energies include it.", "By the surface after the step, H108–N149 formed, and O104–H108 parted too. The equation doesn't show that, and the energies include it.", "Another proposed path, which might be lower, came to nothing in DFT. It reacted in another way first.", "One of the potential's lowest adsorbed complexes reacted as DFT relaxed it, by this step or another, so there may be a way with no barrier, or a deeper well before the saddle."]}, "run_times": ["search for the lowest product with the learned potential PET-MAD and D3(BJ), 2 runs (152 to 161 atoms): 457 to 1,077 s each on 16 vCPUs (AMD EPYC, Intel Xeon).", "first guesses at the step's saddles with the learned potential PET-MAD and D3(BJ), 2 runs (152 to 161 atoms): 890 to 1,199 s each on 16 vCPUs (AMD EPYC).", "relaxations with a learned potential, and not DFT, 3 runs (139 to 152 atoms): 35 to 71 s each on one shared H100.", "checks of the proposed structures with the learned potential PET-MAD and D3(BJ), 3 runs (152 to 161 atoms): 67 to 710 s each on 8 vCPUs (AMD EPYC, Intel Xeon).", "r²SCAN+rVV10 relaxation in our DFT code, with the learned potential PET-MAD choosing the steps, 17 runs (112 to 152 atoms): 32 to 396 s each on 16 vCPUs (AMD EPYC, Intel Xeon).", "r²SCAN+rVV10 single point in our DFT code, with a search for lower electronic states, 20 runs (112 to 152 atoms): 43 to 178 s each on 16 vCPUs (AMD EPYC, Intel Xeon).", "r²SCAN+rVV10 relaxation of a molecule in our DFT code, with the learned potential PET-MAD choosing the steps (49 atoms): 60 s on 16 vCPUs (AMD EPYC).", "r²SCAN+rVV10 single point of a molecule in our DFT code, with a search for lower electronic states (49 atoms): 68 s on 16 vCPUs (AMD EPYC).", "search for the step's paths with the learned potential PET-MAD and D3(BJ) (152 atoms): 13,334 s on 16 vCPUs (AMD EPYC).", "searches for saddles and their ends with a learned potential, and not DFT, 3 runs (152 atoms): 30 to 660 s each on one shared H100.", "turning groups about their bonds, with no energies: 3 s on 4 vCPUs (Intel Xeon).", "r²SCAN+rVV10 relaxation of a molecule in our DFT code, with the learned potential PET-MAD choosing the steps, 3 runs (4 to 13 atoms): 14 to 46 s each on 8 vCPUs (AMD EPYC, Intel Xeon).", "r²SCAN+rVV10 single point of a molecule in our DFT code, with a search for lower electronic states, 3 runs (4 to 13 atoms): 18 to 49 s each on 8 vCPUs (AMD EPYC, Intel Xeon).", "r²SCAN+rVV10 search for saddles and their ends in our DFT code, with the learned potential PET-MAD choosing the steps (152 atoms): 9,020 s on 16 vCPUs (Intel Xeon).", "rev-vdW-DF2 single point in our DFT code, with a search for lower electronic states, 2 runs (139 to 148 atoms): 75 to 131 s each on 16 vCPUs (AMD EPYC, Intel Xeon).", "RPBE single point in our DFT code, with a search for lower electronic states, 2 runs (139 to 148 atoms): 46 to 64 s each on 16 vCPUs (AMD EPYC, Intel Xeon).", "HSE06-D3(BJ) single point in our DFT code, with a search for lower electronic states, 2 runs (139 to 148 atoms): 20 s each on one H200.", "ωB97M-V single point in our DFT code, with a search for lower electronic states, 2 runs (139 to 148 atoms): 33 to 35 s each on one H200.", "rev-vdW-DF2 single point of a molecule in our DFT code, with a search for lower electronic states, 2 runs (4 to 13 atoms): 10 to 26 s each on 8 vCPUs (AMD EPYC).", "RPBE single point of a molecule in our DFT code, with a search for lower electronic states, 2 runs (4 to 13 atoms): 6 to 13 s each on 8 vCPUs (AMD EPYC).", "HSE06-D3(BJ) single point of a molecule in our DFT code, with a search for lower electronic states, 2 runs (4 to 13 atoms): 11 to 52 s each on 8 vCPUs (AMD EPYC, Intel Xeon).", "ωB97M-V single point of a molecule in our DFT code, with a search for lower electronic states, 2 runs (4 to 13 atoms): 31 to 76 s each on 8 vCPUs (AMD EPYC).", "rev-vdW-DF2 single points on 4 structures in our DFT code, with a search for lower electronic states (152 atoms): 364 s on 16 vCPUs (AMD EPYC).", "RPBE single points on 4 structures in our DFT code, with a search for lower electronic states (152 atoms): 216 s on 16 vCPUs (AMD EPYC).", "HSE06-D3(BJ) single points on 4 structures in our DFT code, with a search for lower electronic states (152 atoms): 62 s on one H200.", "ωB97M-V single points on 4 structures in our DFT code, with a search for lower electronic states (152 atoms): 135 s on one H200.", "r²SCAN+rVV10 force constants by finite differences in our DFT code, 5 runs (139 to 152 atoms): 970 to 2,089 s each on 16 vCPUs (Intel Xeon).", "r²SCAN+rVV10 force constants by finite differences in our DFT code, 2 runs (4 to 13 atoms): 44 to 203 s each on 8 vCPUs (AMD EPYC)."]}